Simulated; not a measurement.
{"formula": "RbTl(SO4)2", "space_group": "R32", "property": "quasiparticle band gap", "method": {"name": "G₀W₀ from r²SCAN, without phonons or spin–orbit coupling, but for the values that name the coupling", "program": "dft", "known_error": "In our tests on nine simple compounds of Tl, Pb or Bi, G₀W₀ from r²SCAN was 0.3 eV too wide on average with spin–orbit coupling."}, "notes": ["For the gap with spin–orbit coupling, each band edge is moved as the coupling moves it in r²SCAN.", "Excitons absorb light below this gap: by some tens of meV in a covalent semiconductor, by up to several tenths of an eV in an oxide, and by 1 to 4 eV where molecular ions or separate groups, such as NO₂⁻ or VO₄³⁻, hold them.", "The DFT code gives the quasiparticle levels, and our own scripts extrapolate them in plane waves and k-points and interpolate them onto a denser mesh of k-points.", "Coordinates of k are in the reciprocal axes of the conventional cell.", "The remaining notes are on the crystal's structure and ground state.", "A real form can lie above another if it is made at high pressure or temperature. DFT can also misrank two forms, as r²SCAN puts rutile above anatase, and hcp Co above bcc."], "structure": {"cell": {"a": 4.903, "c": 25.857}, "sites": [["Rb", "3a", 0, 0, 0], ["Tl", "3b", 0, 0, 0.5], ["S", "6c", 0, 0, 0.2415], ["O", "6c", 0, 0, 0.2976], ["O", "18f", 0.0052, 0.7159, 0.2219]], "relaxed_in": "r²SCAN", "starting_structure": "a calculated one from the Materials Project"}, "values": {"band_gap_eV": 5.0, "gap_type": "indirect, but nearly direct", "valence_top_at": "near k = (0, 0.02, 0.54)", "conduction_bottom_at": "Γ", "least_direct_gap_eV": 5.04, "least_direct_gap_at": "Γ", "numerical_error_eV": 0.06, "quasiparticle_weight_at_valence_top": 0.76, "quasiparticle_weight_at_conduction_bottom": 0.82, "gap_between_the_same_states_in_r²SCAN_eV": 2.72, "gap_between_the_same_states_with_bare_exchange_eV": 12.2, "band_gap_with_spin_orbit_eV": 5.01, "least_direct_gap_with_spin_orbit_eV": 5.04}, "ground_state": {"method": "r²SCAN", "program": "dft", "energy_above_hull_meV_per_atom": 13, "band_gap_eV": 2.72, "band_gap_with_spin_orbit_eV": 2.72, "magnetic_order": "none"}, "notes_on_the_results": {"notes": ["At their nearest, the two edges' k-points lie 0.13 Å⁻¹ apart.", "On 32 k-points, with the screening and the empty bands cut off at 100 eV, G₀W₀'s gap is an unconverged 4.74 eV. Extrapolating the mesh, from 16 and 32 points, changes that by +0.01 eV. Extrapolating the basis, by runs with harder PAW files and cutoffs of up to 260 eV on a coarser mesh, and by a remainder that is fitted to higher cutoffs in small cells, changes it by +0.26 eV. An edge lies between the mesh's points, where the correction is interpolated. The numerical error is about ±0.06 eV, mostly from the basis.", "Spin–orbit coupling changes r²SCAN's gap by under 0.02 eV.", "The remaining notes are on the crystal's structure and ground state.", "The crystal lies 13 meV per atom above another structure of this formula, one from OQMD in space group C2."]}, "run_times": {"this_property": ["G₀W₀@r²SCAN quasiparticle energies with their ground state, 6 runs (12 atoms): from 14 s (4 k-points, 449 bands, 100 eV screening cutoff) to 2.0 min (4 k-points, 1,754 bands, 260 eV screening cutoff) on 4 vCPUs (Intel Xeon), summing to 5.2 min.", "r²SCAN single point with band energies, 2 runs (12 atoms, 50 k-points): 11 s (bands at 2 k-points) and 14 s (bands at 4 k-points) on 4 vCPUs (Intel Xeon).", "r²SCAN+SOC single point with band energies (12 atoms, 50 k-points, with a search for the band edges over many further k-points): 20 s on 16 vCPUs (Intel Xeon).", "Together these used 28 vCPU-minutes."]}}